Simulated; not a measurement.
{"formula": "PbGa2Cl2F6", "space_group": "P-3m1", "property": "band gap", "method": {"name": "HSE06, without phonons or spin–orbit coupling, but for the values that name the coupling", "program": "dft", "known_error": "In our tests on ten halides of Tl or Pb, HSE06 without spin–orbit coupling missed the measured gap by 0.3 eV on average, either way."}, "notes": ["The change that spin–orbit coupling makes to the gap is from HSE06 made self-consistent with it.", "In our tests on five halides of Tl or Pb, HSE06's gap with the coupling was 0.4 to 1.0 eV narrower than the measured one."], "structure": {"cell": {"a": 6.495, "c": 6.071}, "sites": [["Pb", "1a", 0, 0, 0], ["Ga", "2d", "1/3", "2/3", 0.3184], ["Cl", "2d", "1/3", "2/3", 0.6688], ["F", "6i", 0.1869, 0.8131, 0.2032]], "relaxed_in": "r²SCAN+rVV10", "starting_structure": "a calculated one from the Alexandria database"}, "values": {"band_gap_eV": 6.2, "gap_type": "direct", "valence_top_at": "A", "conduction_bottom_at": "A", "least_direct_gap_eV": 6.2, "band_gap_with_spin_orbit_eV": 5.81, "least_direct_gap_with_spin_orbit_eV": 5.81}, "ground_state": {"method": "r²SCAN+rVV10", "program": "dft", "energy_above_hull_meV_per_atom": 147, "band_gap_eV": 5.2, "band_gap_with_spin_orbit_eV": 4.82, "magnetic_order": "none"}, "run_times": {"this_property": ["HSE06 single point with band energies (11 atoms, 3×3×3 k-mesh, bands at 4 k-points): 20 s on 16 vCPUs (Intel Xeon).", "HSE06 single point (11 atoms, 18 k-points): 9 s on 16 vCPUs (Intel Xeon).", "HSE06+SOC single point (11 atoms, 18 k-points): 57 s on 16 vCPUs (Intel Xeon).", "Together these used 23 vCPU-minutes."]}}